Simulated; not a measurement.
{"material": "amorphous In₅₀Sn₂₉Al₂₁ oxide", "nominal_atomic_percent": {"Al": 7.94, "In": 18.9, "O": 62.19, "Sn": 10.96}, "how_its_cells_were_made": "The learned potential PET-MAD-S 1.6 cooled 6 melts of about 100 atoms (starting temperature 3400 to 4200 K) at 75 to 250 K/ps, with its pressure corrected to DFT's, to 45% of their starting temperature, and then to 300 K in a few ps. VASP, in r²SCAN+rVV10 without spin, then relaxed each glass's atoms and volume at 0 K. Springs kept the hot anions from pairing. So fast a quench leaves more disorder than a real glass has, and the composition may really crystallise or unmix.", "cell": "Number 3 of 6. One cell's values scatter about the glass's.", "atoms_in_the_cell": {"Al": 8, "In": 18, "O": 61, "Sn": 11}, "structure": {"method": "A learned potential's quench, last relaxed in r²SCAN+rVV10 by our DFT code.", "cubic_cell_side_angstrom": 10.747, "positions_angstrom": {"Al": [[10.15, 2.39, 0.01], [4.37, 4.59, 7.51], [2.39, 5.88, 1.47], [8.34, 0.82, 8.9], [8.58, 3.54, 8.36], [8.13, 5.79, 2.27], [6.35, 1.75, 3.56], [5.84, 9.38, 4.59]], "In": [[6.17, 1.8, 7.1], [5.11, 4.63, 2.09], [5.46, 8.05, 1.4], [0.63, 9.51, 8.61], [2.54, 4.09, 4.34], [0.95, 9.2, 1.64], [8.36, 6.34, 6.76], [8.59, 8.75, 10.18], [3.08, 7.52, 3.92], [1.78, 2.87, 1.59], [8.83, 9.79, 6.4], [3.5, 7.06, 9.3], [6.3, 9.12, 8.25], [7.19, 0.55, 0.92], [10.59, 5.67, 3.94], [3.49, 9.61, 6.9], [9.45, 2.42, 3.38], [6.66, 5.71, 10.0]], "O": [[9.57, 1.96, 7.98], [7.14, 2.07, 5.18], [0.18, 5.29, 8.18], [6.61, 7.78, 10.18], [1.25, 3.02, 7.55], [1.73, 9.5, 10.46], [1.11, 2.67, 10.28], [10.56, 9.33, 3.61], [6.03, 3.99, 0.24], [4.28, 9.02, 8.9], [2.5, 9.14, 5.16], [3.06, 1.34, 0.65], [9.55, 3.81, 9.93], [5.1, 5.88, 8.56], [5.48, 1.67, 1.66], [9.66, 9.26, 1.16], [2.03, 8.03, 7.86], [10.21, 6.67, 5.82], [0.12, 9.63, 6.47], [7.37, 0.13, 7.37], [2.73, 5.53, 7.9], [3.56, 5.59, 3.05], [9.49, 10.16, 8.77], [0.31, 3.65, 4.71], [8.87, 1.26, 10.59], [8.81, 3.92, 6.5], [10.23, 7.68, 9.49], [5.36, 8.99, 6.26], [1.2, 4.79, 2.48], [1.34, 5.61, 10.59], [2.36, 0.2, 8.27], [1.94, 6.1, 5.1], [8.65, 4.41, 3.33], [1.73, 7.41, 2.29], [8.21, 5.37, 8.62], [1.98, 10.6, 2.91], [9.9, 1.05, 4.95], [5.86, 3.5, 3.62], [4.94, 8.31, 3.5], [7.66, 9.34, 4.63], [7.16, 10.33, 9.83], [5.91, 3.92, 6.88], [10.58, 2.22, 1.72], [4.9, 1.02, 9.49], [4.28, 9.82, 1.11], [3.66, 3.3, 8.77], [3.81, 6.8, 0.58], [3.38, 4.07, 0.79], [7.08, 6.02, 5.21], [8.02, 8.19, 7.55], [3.49, 3.68, 6.14], [4.4, 0.85, 6.61], [1.6, 1.34, 5.68], [3.08, 2.4, 3.18], [7.86, 1.28, 2.75], [9.13, 6.99, 3.08], [8.6, 5.97, 0.58], [6.45, 6.21, 2.0], [7.26, 2.41, 8.78], [7.1, 9.34, 1.86], [5.31, 0.28, 3.9]], "Sn": [[8.73, 8.95, 2.95], [7.06, 4.09, 5.19], [3.83, 0.58, 2.47], [1.15, 6.51, 6.89], [3.44, 10.51, 10.09], [2.87, 1.95, 7.11], [0.95, 10.43, 4.78], [10.02, 5.79, 9.96], [10.49, 2.49, 6.3], [1.7, 4.17, 9.13], [4.6, 2.64, 10.58]]}}, "density": {"method": "The volume that VASP's r²SCAN+rVV10 gave after the learned potential's quench.", "known_error": "It was 4% from the measured density (root mean square) in 45 oxide glasses and dense films.", "g_per_cm3": 6.11}, "thermal_conductivity": {"method": "Calculated by the harmonic theory of Allen and Feldman, in r²SCAN+rVV10 without spin, by our plane-wave PAW DFT code. That relaxed the cell's atoms again at its volume, to 0.003 eV/Å, and found its force constants by perturbation theory, at 500 eV and Γ. They were interpolated to 4×4×4 wavevectors, with the long-ranged forces of the Born charges. A mode's diffusivity sums its couplings to the others by the heat flux, and we gave that sum's delta function a Gaussian's standard deviation of 1.2 meV, which is four spacings of the lower half of the modes. The modes have Bose–Einstein statistics, and the structure is frozen at every temperature. Anharmonicity, the long free paths of sound waves, any electrons' heat and a film's interfaces are left out.", "known_error": "It usually reads low, and it failed its check on films. For about 55 bulk oxide glasses at room temperature, it gave a median 0.8 of the measured value, and 0.65 to 1.1 for eight in ten. About a quarter of those were measured as diffusivities, which we multiplied by our own heat capacities. For 19 oxide and nitride films the median was 0.8 too, but that range was 0.5 to 1.6, and it predicted the changes between one laboratory's films no better than assuming none. In–Zn and In–Ga–Zn oxides read 0.45 to 0.75, and no oxide of Hf or Zr could be checked. Other temperatures are nearly unchecked, and the cold values can be much lower still, as Si₃N₄'s was at 100 K.", "at_300_k_w_per_m_k": 0.775, "along_x_y_and_z_at_300_k_w_per_m_k": [0.785, 0.746, 0.793], "by_temperature_w_per_m_k": {"100 K": 0.406, "150 K": 0.546, "200 K": 0.648, "250 K": 0.722, "300 K": 0.775, "400 K": 0.841, "500 K": 0.877, "600 K": 0.899}}, "dielectric_response": {"method": "Perturbation theory in r²SCAN+rVV10 by our DFT code, on a shifted 2×2×2 mesh, with the ions' part from the harmonic modes at Γ. One soft mode can dominate that part in a cell.", "known_error": "These weren't themselves checked against measurements. In 356 oxide cells both constants were a median 2% above those of a method in VASP, whose static constant erred by about 25% against measured oxides. That one was 1.6 to 1.8 times too high for five of nine films with much La or Zr, and only 0.4 to 0.6 of the four highest measured constants, those of Nb₂O₅, SrTa₂O₆, LaLuO₃ and a bismuth borate.", "electronic_dielectric_constant": 3.99, "static_dielectric_constant": 13.5, "mean_born_charges_e": {"Al": 2.93, "In": 3.28, "O": -2.06, "Sn": 3.93}}, "notes_on_the_results": {"remarks": ["1 of the 6 melts showed Bragg peaks at first, and ended amorphous only when cooled again, faster."]}, "run_times": ["r²SCAN+rVV10 relaxation, perturbation theory with a field and Allen–Feldman sums in our DFT code (98 atoms): 659 s on 16 vCPUs (AMD EPYC)."]}